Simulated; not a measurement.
{"formula": "Ta5V", "space_group": "Cmcm", "property": "electric field gradients and quadrupole couplings", "method": {"name": "r²SCAN", "program": "dft", "known_error": "In our tests on 74 crystals, 83 quadrupole couplings of various elements lay typically 10% from the measured ones, and within 25% four times in five, though small ones can be far off."}, "notes": ["The gradients are for atoms at rest. Vzz is the tensor's principal value of largest size. A coupling is the size of eQVzz/h, for the isotope's tabulated quadrupole moment Q (Stone, IAEA, INDC(NDS)-0833, 2021). A site's number counts its element's sites in the structure's order.", "Spin–orbit coupling is left out, which can move the gradients at and beside Ta. In our tests it moved some heavy elements' by next to nothing, and Bi's in Bi₂Se₃ by over half."], "caution": "Some of these results are doubtful; see the notes after them.", "values": {"sites": {"Ta1": {"Vzz_1e21_V_per_m2": 43.4, "asymmetry": 0.02, "isotope": "181Ta", "quadrupole_coupling_size_MHz": 3325, "highest_NQR_line_MHz": 713}, "Ta2": {"Vzz_1e21_V_per_m2": -5.7, "asymmetry": 0.12, "isotope": "181Ta", "quadrupole_coupling_size_MHz": 437, "highest_NQR_line_MHz": 93.5}, "Ta3": {"Vzz_1e21_V_per_m2": 15.3, "asymmetry": 0.73, "isotope": "181Ta", "quadrupole_coupling_size_MHz": 1170, "highest_NQR_line_MHz": 236}, "V": {"Vzz_1e21_V_per_m2": -1.45, "asymmetry": 0.37, "Vzz_axis": "along a", "isotope": "51V", "quadrupole_coupling_size_MHz": 1.83, "highest_NQR_line_MHz": 0.386}}}, "structure": {"cell": {"a": 5.454, "b": 9.025, "c": 8.601}, "sites": [["Ta", "4a", 0, 0, 0], ["Ta", "8f", 0, 0.3348, 0.0623], ["Ta", "8g", 0.2423, 0.5913, 0.25], ["V", "4c", 0, 0.8358, 0.25]], "relaxed_in": "r²SCAN", "starting_structure": "a calculated one from the Open Quantum Materials Database"}, "ground_state": {"method": "r²SCAN", "program": "dft", "energy_above_hull_meV_per_atom": 77, "magnetic_order": "none"}, "notes_on_the_results": {"notes": ["By Löwdin's projections, V's d orbitals hold 3.97 electrons, and dxy + dx²−y² − (dxz + dyz)/2 − dz² is +0.04, with z along the axis of Vzz. These counts move charge from anions to cations, so they compare only between sites with like neighbours, and to about 0.03 electron. A positive imbalance makes Vzz more positive, but uneven p orbitals, which aren't counted, often outweigh it.", "At Ta1, Ta2 and Ta3, a coarser mesh of k-points may change the gradient by up to a quarter, or by 0.04 × 10²¹ V/m² where it is small.", "The remaining notes are on the crystal's structure and ground state.", "Another structure of this formula, one from Alexandria in space group Cmmm, lies 20 meV per atom below the crystal."]}, "run_times": {"this_property": ["r²SCAN single point with electric field gradients, 2 runs (12 atoms): 9 s (1,008 k-points) and 12 s (500 k-points) on 16 vCPUs.", "r²SCAN single point (12 atoms, 500 k-points): 7 s on 16 vCPUs (AMD EPYC).", "Together these used 7.5 vCPU-minutes."]}}